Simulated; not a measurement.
{"formula": "InNbS2", "space_group": "P6_3/mmc", "property": "orbital make-up of the electronic states", "method": {"name": "r²SCAN, with Löwdin's projections of the states", "program": "our DFT code", "known_error": "In our tests on 61 crystals, our DFT code and VASP agreed within 0.05 eV on a centre and 1 point on a share nine times in ten, but another choice of orbitals often changes a share by 10 to 60% of itself, and typically moves a centre by 0.1 eV, or by 0.3 for an early metal's d and 0.7 for a metal's p."}, "notes": ["Our DFT code projects the states on free atoms' orbitals, made orthogonal by Löwdin's method, and our own script averages over energy, so counts and shares are approximate.", "A shell's centre is the mean energy of the middle 80% of its filled states, over all its element's atoms, and its marks are the means around their 10% and 90% points. Its count includes its share of the bonds, so a formally empty shell has one too.", "Energies are from the Fermi level, and states are counted down to −17 eV. A shell may have gaps between its marks, so its centre is a mean and needn't be a level. Weight in a distant band can pull a mark far out, and the centre too.", "Densities of states are of both spins, and are converged to about 5%, except beside narrow peaks and in dips. Those at the Fermi level are averaged over about 0.1 eV, so beside a steep edge they take in its tail.", "The rest of the states lies in shells that aren't named, such as most elements' outer s, or in no orbital, as between the atoms. Most metals' empty p shells aren't projected on, so their neighbours' counts and shares take in part of that weight.", "These states are calculated without spin–orbit coupling, which would split In 5p."], "values": {"filled_shells": {"In 5s": {"electrons_per_atom": 1.5, "centre_eV": -4.27, "lower_mark_eV": -7.6, "upper_mark_eV": -1.8}, "In 5p": {"electrons_per_atom": 1.3, "centre_eV": null, "lower_mark_eV": null, "upper_mark_eV": -0.8}, "Nb 4d": {"electrons_per_atom": 4.1, "centre_eV": null, "lower_mark_eV": null, "upper_mark_eV": -0.5}, "S 3p": {"electrons_per_atom": 4.4, "centre_eV": -3.89, "lower_mark_eV": -6.0, "upper_mark_eV": -2.1}}, "states_at_the_fermi_level_per_eV_per_atom": 0.38, "mean_states_per_eV_per_atom_in_ranges_from_the_fermi_level": {"−1.5 to 0 eV": 0.34, "−0.3 to 0 eV": 0.3, "0 to 0.3 eV": 0.39, "0 to 1.5 eV": 0.23}, "shares_at_the_fermi_level_percent": {"Nb 4d": 38, "In 5p": 31, "S 3p": 22, "In 5s": 2, "the rest": 6}, "states_at_the_fermi_level_per_eV_per_atom_of_its_element": {"In 5s": 0.038, "In 5p": 0.48, "Nb 4d": 0.59, "S 3p": 0.17}}, "structure": {"cell": {"a": 3.361, "c": 16.646}, "sites": [["In", "2a", 0, 0, 0], ["Nb", "2b", 0, 0, 0.25], ["S", "4f", "1/3", "2/3", 0.1564]], "relaxed_in": "r²SCAN", "starting_structure": "a calculated one from the Open Quantum Materials Database"}, "ground_state": {"method": "r²SCAN", "program": "our DFT code", "energy_above_hull_meV_per_atom": 43, "magnetic_order": "none"}, "notes_on_the_results": {"notes": ["Part of In 5p lies far down, among the s bands, which pull its lower mark down to −11.9 eV, and can pull its centre too, which comes out at −4.90 eV, so neither is given as a value.", "Part of Nb 4d lies far down, among the s bands, which pull its lower mark down to −9.1 eV, and can pull its centre too, which comes out at −3.14 eV, so neither is given as a value.", "Within 1.5 eV of the Fermi level the density of states, per eV and atom and averaged over about 0.1 eV, is highest (0.81) at −0.75 eV. It stays above half of that from −0.93 to −0.53 eV. Within 1.5 eV of the Fermi level it is lowest (0.11) at −1.25 eV.", "The remaining notes are on the crystal's structure and ground state.", "The crystal lies 43 meV per atom above another structure of this formula, one from the Materials Project in space group P-6m2."]}, "run_times": {"this_property": ["Our DFT code, r²SCAN single point with density of states (8 atoms, 432 k-points, 1,936-point k-mesh for the density of states): 43 s on 4 vCPUs (Intel Xeon)."]}}